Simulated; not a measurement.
{"formula": "PdS2", "space_group": "C2/m", "property": "Seebeck coefficient against doping and temperature", "of": {"carriers": "holes"}, "method": {"name": "Boltzmann equation at a constant relaxation time, on HSE06's bands with spin–orbit coupling, as our own script fitted them to its levels and r²SCAN's", "program": "The DFT code and BoltzTraP2 26.3.1", "known_error": "In our tests on 16 doped crystals with gaps under 1 eV in r²SCAN, it missed 66 measured coefficients by 20 μV/K in the median, and nine in ten by under 70. Our checks add no k-points between the lines that a note describes, so a value can occasionally be off by several times what they show, above all where many bands cross near an edge, as in a supercell."}, "notes": ["Each mass is that of one parabolic band with as many holes and the same conductivity or Seebeck coefficient. Those are of the holes alone, and count the undoped crystal's own among them.", "The values without an axis are for grains of all orientations side by side. In so low a symmetry the axes are the conductivity's principal ones, which are found anew at each doping and temperature.", "While one sign of carrier conducts, the coefficient depends on how the relaxation time changes with energy, and not on its length. The second set of values has scattering in proportion to the density of states, which in doped crystals missed measurements by more, nearly always falling short, and sometimes had the wrong sign.", "The highest power factor is sought among the dopings of 10¹⁷ to 10²¹ per cm³ that give the coefficient the carriers' own sign, and leave the Fermi level within 0.5 eV of the gap.", "Doping only moves the Fermi level in the static crystal's bands, which is crude at 10²¹ per cm³. Phonon drag and polarons are left out, and whether the crystal can be so doped or so heated isn't calculated."], "caution": "Some of these results are doubtful; see the notes after them.", "values": {"net_doping_per_cm3": [1e+18, 1e+19, 1e+20, 1e+21], "seebeck_coefficient_microvolt_per_K": {"300 K": [500, 304, 129, 36], "600 K": [593, 398, 210, 67], "900 K": [152, 435, 260, 93]}, "seebeck_coefficient_with_scattering_by_density_of_states_microvolt_per_K": {"300 K": [451, 256, 87, 9], "600 K": [538, 342, 155, 27], "900 K": [264, 384, 202, 48]}, "seebeck_coefficient_by_axis_microvolt_per_K": {"best conducting": {"300 K": [490, 294, 119, 33], "600 K": [581, 386, 199, 64], "900 K": [169, 426, 251, 91]}, "second": {"300 K": [513, 317, 141, 40], "600 K": [607, 410, 220, 72], "900 K": [182, 456, 267, 94]}, "third": {"300 K": [516, 321, 148, 35], "600 K": [606, 420, 229, 64], "900 K": [59, 401, 273, 96]}}, "conductivity_over_relaxation_time_1e18_per_ohm_m_s": {"300 K": [0.051, 0.5, 4.6, 34], "600 K": [0.044, 0.43, 4.2, 32], "900 K": [0.095, 0.39, 3.7, 30]}, "conductivity_over_relaxation_time_by_axis_1e18_per_ohm_m_s": {"best conducting": {"300 K": [0.089, 0.88, 7.5, 47], "600 K": [0.07, 0.7, 6.4, 45], "900 K": [0.14, 0.6, 5.6, 41]}, "second": {"300 K": [0.05, 0.5, 5.0, 41], "600 K": [0.048, 0.48, 4.7, 40], "900 K": [0.089, 0.45, 4.4, 37]}, "third": {"300 K": [0.013, 0.13, 1.3, 13], "600 K": [0.013, 0.13, 1.3, 12], "900 K": [0.054, 0.13, 1.3, 11]}}, "undoped_seebeck_coefficient_microvolt_per_K": {"600 K": -145, "900 K": -120}, "undoped_seebeck_coefficient_with_scattering_by_density_of_states_microvolt_per_K": {"600 K": 67, "900 K": 51}, "undoped_seebeck_coefficient_by_axis_microvolt_per_K": {"best conducting": {"600 K": -101, "900 K": -97}, "second": {"600 K": -497, "900 K": -385}, "third": {"600 K": 466, "900 K": 377}}, "undoped_conductivity_over_relaxation_time_1e18_per_ohm_m_s": {"600 K": 0.0034, "900 K": 0.091}, "undoped_conductivity_over_relaxation_time_by_axis_1e18_per_ohm_m_s": {"best conducting": {"600 K": 0.0051, "900 K": 0.13}, "second": {"600 K": 0.0034, "900 K": 0.095}, "third": {"600 K": 0.0016, "900 K": 0.044}}, "undoped_carriers_of_each_sign_per_cm3": {"600 K": 3.3e+16, "900 K": 1e+18}, "fermi_level_below_the_valence_band_top_eV": {"300 K": [-0.09, -0.03, 0.06, 0.27], "600 K": [-0.23, -0.11, 0.02, 0.26], "900 K": [-0.37, -0.22, -0.03, 0.24]}, "conductivity_mass_in_electron_masses": {"300 K": [0.56, 0.56, 0.61, 0.83], "600 K": [0.64, 0.65, 0.68, 0.88], "900 K": [0.73, 0.73, 0.75, 0.95]}, "seebeck_mass_in_electron_masses": {"300 K": [1.1, 1.1, 1.1, 1.2], "600 K": [1.1, 1.1, 1.1, 1.2], "900 K": [1.1, 1.1, 1.1, 1.1]}, "highest_power_factor_over_relaxation_time_1e10_W_per_m_K2_s": {"300 K": 7.7, "600 K": 21, "900 K": 33}, "doping_at_that_power_factor_per_cm3": {"300 K": 8e+19, "600 K": 3e+20, "900 K": 4e+20}, "seebeck_coefficient_at_that_power_factor_microvolt_per_K": {"300 K": 144, "600 K": 140, "900 K": 157}, "gap_of_these_bands_eV": 0.84}, "structure": {"cell": {"a": 22.375, "b": 3.468, "c": 4.369, "beta": 92.12}, "sites": [["Pd", "2a", 0, 0, 0], ["Pd", "4i", 0.3317, 0, 0.4786], ["S", "4i", 0.1375, 0, 0.8437], ["S", "4i", 0.2013, 0, 0.2077], ["S", "4i", 0.4685, 0, 0.6698]], "relaxed_in": "r²SCAN+rVV10", "starting_structure": "a calculated one from the Alexandria database"}, "ground_state": {"method": "r²SCAN+rVV10", "program": "dft", "energy_above_hull_meV_per_atom": 57, "magnetic_order": "none"}, "notes_on_the_results": {"notes": ["The bands are r²SCAN's, corrected by a fit to HSE06's own levels at 67 k-points. Near the edges the fit misses a point that is left out of it by about 7 meV, on average.", "The bands have a gap of 0.84 eV, against a gap of 0.17 eV in r²SCAN with spin–orbit coupling. HSE06 was made self-consistent on a thin k-mesh, which can widen a narrow gap by about 0.05 eV.", "Within 0.3 eV of their top, the valence bands have maxima at a point near k = (0.65, 0, −0.43) (2 valleys). Here k is in the reciprocal axes of the conventional cell. Valleys with a barrier of under 15 meV between them count as one. Where two bands cross, the interpolation can make the crossing look like a valley.", "The sums count the calculated bands' states within 1.2 eV of the band edges, with BoltzTraP2's limit on the Fermi function's argument (fd._FD_XMAX) set to 60. For the second set, our script finds the mean squared velocity at each energy in bins of 0.005 meV, on up to eight randomly shifted k-meshes.", "BoltzTraP2 interpolated the bands from 2,022 k-points that symmetry leaves distinct, and misses further points near the edges by about 1 meV. The crystal's lattice planes lie up to 11.2 Å apart, so each k-point near a band edge was put on a line of 16 across the zone, at right angles to those planes. As a check, the sums were repeated with lines of half as many, and with a Fourier series that is smoother from one line to the next, each time with other random shifts. That changes the given tables of Seebeck coefficients and conductivities by 2% or less, with a coefficient's size taken as at least 86 μV/K and at most 500.", "The undoped crystal's own electrons and holes change the coefficient by 10 μV/K or more up to 10¹⁹ per cm³ at 900 K, and the second set's often at heavier doping and lower temperature too. Those values hang on the gap, and on giving electrons and holes the same relaxation time.", "The undoped values hang on the gap, and the coefficient above all on the assumption that electrons and holes have the same relaxation time. At 600 and 900 K the two sets disagree even in its sign, so the bands alone don't settle it. At 600 K they hold only for a perfect crystal, since a real one's defects can outnumber so few carriers. At 300 K so few carriers cross the gap that they aren't given.", "The remaining notes are on the crystal's structure and ground state.", "The crystal lies 57 meV per atom above another structure of this formula, a measured one (COD 2310589) in space group Pbca.", "In r²SCAN+rVV10, a gap as narrow as this crystal's is often half the real one, or less."]}, "run_times": {"this_property": ["r²SCAN single point, 2 runs (9 atoms): 8 s (64 k-points) and 15 s (256 k-points) on 4 vCPUs (AMD EPYC).", "r²SCAN single point with band energies (9 atoms, 144 k-points, bands at 216 k-points): 12 s on 16 vCPUs (AMD EPYC).", "r²SCAN single point with band energies, 2 runs (9 atoms, 144 k-points): 12 s (bands at 15 k-points) and 13 s (bands at 59 k-points) on 4 vCPUs (AMD EPYC).", "r²SCAN+SOC single point with band energies, 8 runs (9 atoms, 120 k-points): from 4 s (bands at 9 k-points) to 30 s (bands at 65 k-points) on 16 vCPUs, summing to 2.5 min.", "Gaussian-process model of a hybrid's correction to the bands, 4 runs: 2 s each on 4 vCPUs (AMD EPYC), summing to 8 s.", "HSE06+SOC single point with band energies, 3 runs (9 atoms, 25 k-points, light settings): from 37 s (bands at 22 k-points) to 80 s (bands at 18 k-points) on 16 vCPUs, summing to 2.7 min.", "r²SCAN+SOC single point with band energies, 10 runs (9 atoms, 120 k-points): from 14 s to 94 s (both of those: bands at 151 k-points) on 16 vCPUs (Intel Xeon), summing to 8.0 min.", "BoltzTraP2, band interpolation and Boltzmann transport, 3 runs (9 atoms, 9 bands): from 24 s (1,028 irreducible k-points) to 57 s (2,022 irreducible k-points) on 4 vCPUs (AMD EPYC), summing to 2.2 min.", "BoltzTraP2, band interpolation and search for valleys (9 atoms, 9 bands, 522 irreducible k-points): 8 s on 4 vCPUs (AMD EPYC).", "Together these used 3.8 vCPU-hours."]}}